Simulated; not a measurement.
{"property": "formation energy and charge levels of a defect in a 2D semiconductor or insulator", "host": "monolayer HfSe₂ (1T)", "formula": "HfSe2", "defect": "a vacancy on a site of Hf beside an adatom of H", "symbol": "v_Hf–H_ad", "series": ["Atoms on a site of Hf, beside an adatom of H, in monolayer HfSe₂, with what is put in changing", "Monolayers with a vacancy on the site of a cation beside H as an adatom, with the host changing"], "method": "Plane-wave PAW DFT in our DFT code, on a free-standing monolayer that repeats only in its plane, with no symmetry and no vibrations. r²SCAN+rVV10 made 112 rough relaxations in a cell of 36 sites at one k-point, from different sites, remade bonds, random moves and net spins, and from the lowest neutral shapes among 120 relaxations in a learned potential. The search had no starts from the learned potential PET-MAD. In 3,051 other cases its starts gave a neutral form over 0.1 eV (4% of a typical gap) below the other first starts' in 1.0%, and such a form of another defect in 2.4%. That test covered only neutral states. r²SCAN+rVV10 relaxed the lowest few at each charge in the main cell of 108 sites at Γ, and HSE06, which has no dispersion here, relaxed the lowest few of those, and each charge's shape at the next. r²SCAN+rVV10 also tried HSE06's lowest. rev-vdW-DF2 relaxed only r²SCAN+rVV10's lowest, or failing that HSE06's. Each of these three functionals has its own lattice, which is held. Forces were brought under 0.025 eV/Å. The charges from −2 to +2 were tried. The screened hybrid is a single point on HSE06's structure. It is r²SCAN with a share of exact exchange that follows the sheet's calculated screening, from 8% at short range to 100% at long range. Spin–orbit coupling is only in the values that name it, which are single points with any moment along the normal. Each listed charge's lowest state in the main cell was tested by our DFT code's search for lower electronic states. A charged cell is corrected to a lone defect by our own form of the dielectric-slab correction (after Komsa and others, Phys. Rev. X 4, 031044), with r²SCAN+rVV10's static polarisabilities and the far atoms' potentials.", "lab_check_and_known_error": "This kind missed its lab check for levels, sites and ionisation energies, and passed it for the type of doping. The levels were measured by tunnelling in Mo and W dichalcogenides on substrates, while these sheets are free, and are themselves uncertain by 0.1 to 0.35 eV. With spin–orbit shifts added, HSE06's one-electron levels missed 21 measured depths by 0.30 eV on average (14% of the gap, against a mark of 10%), mostly by being shallower, and ordered 87% of clearly different pairs rightly. Its charge transition levels missed 12 by 0.29 eV (15%), the screened hybrid's by 0.27 (14%), and both ordered only 55% rightly. HSE06 had the measured type of doping in 24 of 26 cases, and the site, shape or spin in 10 of 14, some of them measured on thicker crystals, and two hosts' ionisation energies missed by 3% on average. Before doubtful measurements were set aside those were 25 of 29, 10 of 15 and, for three hosts, 6%. No formation energy was checked against a measurement. In r²SCAN+rVV10, and mostly in Mo and W dichalcogenides, a cell about twice as large moved formation energies and levels by 0.02 eV on average (under 1% of the mean energy or gap), though a shallow carrier's can move by 0.2. In that functional VASP repeated 49 formation energies to 0.02 eV on average (0.7% of their mean size), and 99 levels to under 0.01 eV (0.3% of the gap). In 59 cases from across this kind, a search with three times the starts found an HSE06 state that was over 0.1 eV lower (4% of a typical gap) at 10 of 195 charges, by up to 0.85 eV, though at none in a Mo or W dichalcogenide.", "definitions": "A defect counts as named while its guests stay near their sites and no other atom leaves its own by most of a bond. Other defects of the same atoms, such as swaps, weren't searched in full. Charge transition levels are thermodynamic, between the lowest shapes and spins found at each charge, and include the weakly screened energy of charging a sheet in vacuum. Of the band gaps, only the screened hybrid's and G₀W₀'s have that energy too, so a level just beyond another method's edge (a negative depth) can be inside a free sheet's gap. The screened hybrid's depths can be a few tenths of an eV too large, as its gap is mostly wider than G₀W₀'s and lacks spin–orbit coupling. A substrate or a dielectric would narrow the gap, and make donors and acceptors shallower. A carrier spreads over the cell if its mean weight on the outer half of the atoms is over 60% of that on all. A charge that is only such a carrier isn't counted, and a method that doesn't hold a charge has no value for its levels. A defect that is positive at mid-gap acts as a donor, and one that is negative as an acceptor, while a neutral one may still be a deep trap. There two charges are given where a level lies within 0.1 eV, and a neutral defect's spread carrier counts as given up. The screening length is 2π times the in-plane polarisability. One-electron levels are Kohn–Sham eigenvalues above that method's valence band, aligned by the far atoms with no charge correction. They're among the ten bands on either side of the last filled one, less those that spread over the cell. Without spin or spin–orbit coupling each holds two electrons. HSE06's solid reservoirs have r²SCAN+rVV10's cells, which are scaled to its own minimum unless they hold layers, chains or molecules. In a limit that is rich in one of the host's elements, the monolayer sets the other's, and no further compound is considered. A method in which the monolayer is unstable against its elements has no such limits. Heights count from the bent sheet, and nearest atoms are in Å from the defect's middle, with z along the normal. Moments are Hirshfeld's. A small v is a vacancy.", "notes": ["v_Hf–H_ad(0) is counted, in r²SCAN+rVV10 and the runs that start from it, with another shape. There: One H lies 0.99 Å beyond the sheet's outer plane of atoms, leaning from its nearest atom, with 1 Se at 1.47 Å. A site of Hf is empty, and around it Se–Se is 2.40, 3.53, 3.57, 3.61, 3.63, 3.67 (×3), 3.88, 3.98 (×2) and 4.00 Å, against 3.75 and 3.79 Å in the perfect sheet. Of the host's atoms, these have drawn together: Se–Se from 3.79 to 2.40 Å. The sheet bends by 0.3 Å across the cell.", "At the charge +2, r²SCAN+rVV10 didn't hold a further hole at the defect."], "host_values": {"lattice_constants_Å": {"HSE06": [3.771], "r²SCAN+rVV10": [3.755], "rev-vdW-DF2": [3.75]}, "bonds_in_HSE06_Å": {"Hf–Se": [2.68]}, "band_gap_eV": {"HSE06": 1.36, "screened hybrid": 2.06, "r²SCAN+rVV10": 0.95, "rev-vdW-DF2": 0.57, "r²SCAN+rVV10 with spin–orbit coupling": 0.78, "G₀W₀ from r²SCAN, on HSE06's structure": 2.03}, "valence_band_from_the_vacuum_eV": {"HSE06": -6.14, "screened hybrid": -6.49, "r²SCAN+rVV10": -5.9, "rev-vdW-DF2": -5.69, "r²SCAN+rVV10 with spin–orbit coupling": -5.71}, "static_screening_length_in_r²SCAN+rVV10_Å": 133.8, "formation_energy_eV_per_formula_unit": {"HSE06": -4.65, "r²SCAN+rVV10": -4.4, "rev-vdW-DF2": -3.82}}, "formation_energy_when_neutral_eV": {"caution": "Some of these results are doubtful; see the notes after them.", "from H₂ gas and hcp Hf": {"HSE06": 6.72, "r²SCAN+rVV10": 6.59, "rev-vdW-DF2": 5.72}, "on the two limits": "They are lower bounds, since a guest's own compounds with the host's elements may form first, which can raise them by several eV.", "Hf-rich, with H from H₂ gas": {"HSE06": 6.72, "r²SCAN+rVV10": 6.59, "rev-vdW-DF2": 5.72}, "Se-rich, with H from H₂ gas": {"HSE06": 2.07, "r²SCAN+rVV10": 2.19, "rev-vdW-DF2": 1.9}, "notes_on_the_results": {"caution": ["The defect overlaps its images, so this value depends on the cell's size. In r²SCAN+rVV10 it moves by +0.31 eV from Γ to the zone's boundary. In r²SCAN+rVV10 and rev-vdW-DF2 a carrier spreads over the cell, unlike in HSE06. At the charge 0, r²SCAN+rVV10 has another shape or spin than HSE06, and rev-vdW-DF2 starts from that."]}}, "energy_to_part_it_into_its_two_neutral_defects_eV": {"HSE06": 1.13, "r²SCAN+rVV10": 1.27, "rev-vdW-DF2": 1.18}, "charge_with_the_Fermi_level_at_mid_gap": {"HSE06": "-1", "screened hybrid": "-1", "r²SCAN+rVV10": "-1", "rev-vdW-DF2": "-1"}, "charges_stable_within_the_gap": {"HSE06": [1, -1], "screened hybrid": [1, -1, -2]}, "charge_transition_levels": [{"transition": "(+1/0)", "caution": "Some of these results are doubtful; see the notes after them.", "from_the_vacuum_eV": {"HSE06": -5.39, "screened hybrid": -5.54, "r²SCAN+rVV10": -5.65, "rev-vdW-DF2": -5.78, "r²SCAN+rVV10 with spin–orbit coupling": -5.78}, "above_the_valence_band_eV": {"HSE06": 0.75, "screened hybrid": 0.95, "r²SCAN+rVV10": 0.24, "rev-vdW-DF2": -0.09, "r²SCAN+rVV10 with spin–orbit coupling": -0.07}, "below_the_conduction_band_eV": {"HSE06": 0.61, "screened hybrid": 1.1, "r²SCAN+rVV10": 0.71, "rev-vdW-DF2": 0.65, "r²SCAN+rVV10 with spin–orbit coupling": 0.85}, "notes_on_the_results": {"caution": ["The defect overlaps its images, so this value depends on the cell's size. In r²SCAN+rVV10 it moves by +0.14 eV from Γ to the zone's boundary. In r²SCAN+rVV10, rev-vdW-DF2 and r²SCAN+rVV10 with spin–orbit coupling a carrier spreads over the cell, unlike in HSE06. At the charge 0, r²SCAN+rVV10 has another shape or spin than HSE06, and rev-vdW-DF2 starts from that. In HSE06 the charge 0 is never the lowest (negative U)."]}}, {"transition": "(0/-1)", "caution": "Some of these results are doubtful; see the notes after them.", "from_the_vacuum_eV": {"HSE06": -5.85, "screened hybrid": -5.9, "r²SCAN+rVV10": -5.73, "rev-vdW-DF2": -5.55, "r²SCAN+rVV10 with spin–orbit coupling": -5.58}, "above_the_valence_band_eV": {"HSE06": 0.29, "screened hybrid": 0.6, "r²SCAN+rVV10": 0.17, "rev-vdW-DF2": 0.15, "r²SCAN+rVV10 with spin–orbit coupling": 0.13}, "below_the_conduction_band_eV": {"HSE06": 1.07, "screened hybrid": 1.46, "r²SCAN+rVV10": 0.78, "rev-vdW-DF2": 0.42, "r²SCAN+rVV10 with spin–orbit coupling": 0.65}, "notes_on_the_results": {"caution": ["The defect overlaps its images, so this value depends on the cell's size. In r²SCAN+rVV10 it moves by -0.17 eV from Γ to the zone's boundary. In r²SCAN+rVV10, rev-vdW-DF2 and r²SCAN+rVV10 with spin–orbit coupling a carrier spreads over the cell, unlike in HSE06. At the charge 0, r²SCAN+rVV10 has another shape or spin than HSE06, and rev-vdW-DF2 starts from that. In HSE06 the charge 0 is never the lowest (negative U)."]}}, {"transition": "(-1/-2)", "caution": "Some of these results are doubtful; see the notes after them.", "from_the_vacuum_eV": {"HSE06": -4.61, "screened hybrid": -4.79, "r²SCAN+rVV10": -4.75, "rev-vdW-DF2": -4.9, "r²SCAN+rVV10 with spin–orbit coupling": -4.89}, "above_the_valence_band_eV": {"HSE06": 1.52, "screened hybrid": 1.71, "r²SCAN+rVV10": 1.15, "rev-vdW-DF2": 0.79, "r²SCAN+rVV10 with spin–orbit coupling": 0.83}, "below_the_conduction_band_eV": {"HSE06": -0.16, "screened hybrid": 0.35, "r²SCAN+rVV10": -0.2, "rev-vdW-DF2": -0.22, "r²SCAN+rVV10 with spin–orbit coupling": -0.04}, "notes_on_the_results": {"caution": ["In r²SCAN+rVV10, rev-vdW-DF2 and r²SCAN+rVV10 with spin–orbit coupling a carrier spreads over the cell, unlike in HSE06."]}}, {"transition": "(+1/-1)", "from_the_vacuum_eV": {"HSE06": -5.62, "screened hybrid": -5.72, "r²SCAN+rVV10": -5.69, "rev-vdW-DF2": -5.66, "r²SCAN+rVV10 with spin–orbit coupling": -5.68}, "above_the_valence_band_eV": {"HSE06": 0.52, "screened hybrid": 0.77, "r²SCAN+rVV10": 0.21, "rev-vdW-DF2": 0.03, "r²SCAN+rVV10 with spin–orbit coupling": 0.03}, "below_the_conduction_band_eV": {"HSE06": 0.84, "screened hybrid": 1.28, "r²SCAN+rVV10": 0.75, "rev-vdW-DF2": 0.54, "r²SCAN+rVV10 with spin–orbit coupling": 0.75}}], "agreement_of_the_methods": "HSE06, r²SCAN+rVV10 and rev-vdW-DF2 agree on the sign of the formation energy from the elements, and span 1.00 eV, or 15% of the largest. HSE06, screened hybrid, r²SCAN+rVV10 and rev-vdW-DF2 agree on its charge at mid-gap. From the vacuum, the 4 functionals' (+1/0) levels span 0.39 eV, or 29% of HSE06's gap. From the vacuum, the 4 functionals' (0/-1) levels span 0.35 eV, or 26% of HSE06's gap. From the vacuum, the 4 functionals' (-1/-2) levels span 0.29 eV, or 21% of HSE06's gap. From the vacuum, the 4 functionals' (+1/-1) levels span 0.10 eV, or 7% of HSE06's gap.", "states": [{"charge": 1, "method": "HSE06", "net_spin_μB": 0, "structure": "One H lies 1.87 Å along the normal and 1.08 Å sideways from a site of Hf, with 1 Se at 1.47 Å. From it, that site's other neighbours are 5 Se at 2.77 (×2), 3.28 (×2) and 5.35 Å. Of the host's atoms, these have drawn together: Se–Se from 3.80 to 2.39 Å (×2). The sheet bends by 0.5 Å across the cell.", "Bader_charges_e": ["H -0.04"], "one_electron_levels_in_the_gap_eV": {"HSE06": [], "r²SCAN+rVV10 with spin–orbit coupling": []}, "charge_correction_eV": 0.44, "nearest_atoms": ["H -0.47 -0.27 2.00", "Se -1.72 -1.00 2.27", "Se -1.04 1.32 -0.82", "Se 0.62 -1.56 -0.82", "Se 2.04 -0.82 0.96", "Se 0.31 2.18 0.97", "Se 2.50 1.44 -2.11", "Hf -1.38 -3.06 0.44", "Hf -3.34 0.34 0.45", "Hf 4.16 0.30 -0.57", "Hf 2.34 3.45 -0.56", "Se 0.64 -4.18 1.74", "Se -3.30 2.65 1.75", "Hf -1.56 3.80 0.00", "Hf 2.51 -3.25 -0.01"], "next_states_found": [{"higher_by_eV": {"HSE06": 0.02}, "net_spin_μB": 0, "structure": "One H lies 1.29 Å beyond the sheet's outer plane of atoms, leaning from its nearest atom, with 1 Se at 1.47 Å. A site of Hf is empty, and around it Se–Se is 2.39 (×2), 3.31, 3.47, 3.68 (×2), 3.71 (×2), 3.76 (×2) and 3.85 (×2) Å, against 3.77 and 3.80 Å in the perfect sheet. Of the host's atoms, these have drawn together: Se–Se from 3.80 to 2.39 Å (×2). The sheet bends by 0.5 Å across the cell."}]}, {"charge": 0, "method": "HSE06", "net_spin_μB": 1, "structure": "One H lies 1.76 Å along the normal and 1.09 Å sideways from a site of Hf, with 1 Se at 1.47 Å. From it, that site's other neighbours are 5 Se at 2.69, 2.97, 3.14, 3.57 and 5.14 Å. Of the host's atoms, these have drawn together: Se–Se from 3.80 to 2.38 Å. The sheet bends by 0.4 Å across the cell.", "largest_moments_μB": ["Se 0.54", "Se 0.26"], "Bader_charges_e": ["H -0.04"], "one_electron_levels_in_the_gap_eV": {"HSE06": ["0.73: down, empty, 83% on Se, 16% on Hf"], "r²SCAN+rVV10 with spin–orbit coupling": []}, "nearest_atoms": ["H -0.49 -0.24 1.84", "Se -1.74 -0.96 2.12", "Se 0.62 -1.50 -0.82", "Se 2.00 -0.79 0.99", "Se -1.34 1.27 -1.27", "Se 0.54 2.50 1.32", "Se 2.49 1.44 -1.99", "Hf -3.26 0.34 0.18", "Hf -1.39 -3.06 0.36", "Hf 2.35 3.44 -0.43", "Hf 4.19 0.31 -0.49", "Hf -1.42 3.53 -0.07", "Se -3.27 2.54 1.65", "Hf 2.50 -3.23 0.01", "Se 0.62 -4.18 1.72"], "next_states_found": [{"higher_by_eV": {"HSE06": 0.05}, "net_spin_μB": 1, "structure": "One H lies 0.98 Å beyond the sheet's outer plane of atoms, leaning from its nearest atom, with 1 Se at 1.47 Å. A site of Hf is empty, and around it Se–Se is 2.39, 3.45, 3.51, 3.54, 3.65, 3.70, 3.77, 3.80, 3.87, 3.95 and 4.01 (×2) Å, against 3.77 and 3.80 Å in the perfect sheet. Of the host's atoms, these have drawn together: Se–Se from 3.80 to 2.39 Å. The sheet bends by 0.2 Å across the cell."}, {"higher_by_eV": {"HSE06": 0.09}, "net_spin_μB": 1, "structure": "One H lies 0.99 Å beyond the sheet's outer plane of atoms, leaning from its nearest atom, with 1 Se at 1.47 Å. A site of Hf is empty, and around it Se–Se is 2.39, 3.56, 3.62 (×2), 3.66, 3.70 (×3), 3.91, 4.01 (×2) and 4.04 Å, against 3.77 and 3.80 Å in the perfect sheet. Of the host's atoms, these have drawn together: Se–Se from 3.80 to 2.39 Å. The sheet bends by 0.3 Å across the cell."}]}, {"charge": -1, "method": "HSE06", "net_spin_μB": 0, "structure": "One H lies 0.95 Å beyond the sheet's outer plane of atoms, leaning from its nearest atom, with 1 Se at 1.47 Å. A site of Hf is empty, and around it Se–Se is 2.39, 3.59, 3.62, 3.65, 3.67, 3.71 (×2), 3.72, 3.94, 4.03 (×2) and 4.04 Å, against 3.77 and 3.80 Å in the perfect sheet. Of the host's atoms, these have drawn together: Se–Se from 3.80 to 2.39 Å. The sheet bends by 0.4 Å across the cell.", "Bader_charges_e": ["H -0.06"], "one_electron_levels_in_the_gap_eV": {"HSE06": [], "r²SCAN+rVV10 with spin–orbit coupling": []}, "charge_correction_eV": 0.44, "nearest_atoms": ["H 0.09 1.69 2.40", "Se -0.04 0.56 1.47", "Se 1.37 -2.72 0.92", "Se 0.07 -3.48 -0.93", "Se -2.03 -0.61 -1.42", "Se 1.82 3.70 1.36", "Se 1.87 -0.47 -1.94", "Se -1.95 3.78 1.50", "Se -2.19 -2.81 1.95", "Hf 1.81 1.52 -0.38", "Hf -2.03 1.52 -0.13", "Hf -3.74 -1.67 0.23", "Hf -1.98 -4.84 0.48", "Hf 3.60 -1.64 -0.47", "Se 3.61 0.40 1.27", "Hf 1.90 -5.16 0.00", "Hf -0.10 4.82 -0.10"], "next_states_found": [{"higher_by_eV": {"HSE06": 0.09}, "net_spin_μB": 0, "structure": "One H lies 1.67 Å along the normal and 1.08 Å sideways from a site of Hf, with 1 Se at 1.48 Å. From it, that site's other neighbours are 5 Se at 2.74, 2.88, 3.10, 3.70 and 4.98 Å. Of the host's atoms, these have drawn together: Se–Se from 3.80 to 2.39 Å. The sheet bends by 0.3 Å across the cell."}, {"higher_by_eV": {"HSE06": 0.93}, "net_spin_μB": 2, "structure": "One H lies 0.98 Å beyond the sheet's outer plane of atoms, leaning from its nearest atom, with 1 Se at 1.47 Å. A site of Hf is empty, and around it Se–Se is 3.51, 3.78 (×5), 3.80 (×2), 3.82, 3.88 and 3.91 (×2) Å, against 3.77 and 3.80 Å in the perfect sheet. The sheet bends by 0.2 Å across the cell."}]}, {"charge": -2, "method": "HSE06", "net_spin_μB": 1, "structure": "One H lies 0.98 Å beyond the sheet's outer plane of atoms, leaning from its nearest atom, with 1 Se at 1.47 Å. A site of Hf is empty, and around it Se–Se is 3.76 (×4), 3.77, 3.80 (×2), 3.92 (×4) and 4.04 Å, against 3.77 and 3.80 Å in the perfect sheet.", "largest_moments_μB": ["Se 0.64", "Se 0.14", "Se 0.06"], "Bader_charges_e": ["H -0.07"], "one_electron_levels_in_the_gap_eV": {"HSE06": ["0.68: down, empty, 88% on Se, 12% on Hf"], "r²SCAN+rVV10 with spin–orbit coupling": []}, "charge_correction_eV": 1.76, "nearest_atoms": ["H -1.42 -0.85 2.51", "Se -0.46 -0.27 1.56", "Se 1.39 -1.27 -1.56", "Se 3.31 1.97 -1.52", "Se -0.50 1.97 -1.51", "Se 3.45 -0.33 1.45", "Se 1.43 3.16 1.69", "Se -2.30 -3.51 1.50", "Se -4.22 -0.24 1.54", "Hf -0.39 -2.42 -0.17", "Hf -2.29 0.93 -0.13", "Hf -0.38 4.00 0.10", "Hf 3.23 4.00 0.11", "Hf 5.14 0.90 -0.18", "Hf 3.25 -2.39 -0.23", "Hf -4.19 -2.39 0.00", "Se 1.44 -3.52 1.44", "Se -2.39 2.99 1.59"]}], "lowest_neutral_shapes_of_the_search": [{"method": "r²SCAN+rVV10, roughly, in the small cell", "above_the_lowest_eV": 0.0, "net_spin_μB": 1, "structure": "One H lies 1.70 Å along the normal and 1.10 Å sideways from a site of Hf, with 1 Se at 1.47 Å. From it, that site's other neighbours are 5 Se at 2.69, 2.90, 3.10, 3.56 and 5.06 Å. Of the host's atoms, these have drawn together: Se–Se from 3.79 to 2.41 Å. The sheet bends by 0.2 Å across the cell."}, {"method": "r²SCAN+rVV10, roughly, in the small cell", "above_the_lowest_eV": 0.02, "net_spin_μB": 1, "structure": "One H lies 1.20 Å beyond the sheet's outer plane of atoms, leaning from its nearest atom, with 1 Se at 1.47 Å. A site of Hf is empty, and around it Se–Se is 2.41, 3.39, 3.50, 3.53, 3.57, 3.63 (×2), 3.71, 3.92 (×2), 3.95 and 3.97 Å, against 3.75 and 3.79 Å in the perfect sheet. Of the host's atoms, these have drawn together: Se–Se from 3.79 to 2.41 Å. The sheet bends by 0.2 Å across the cell."}, {"method": "r²SCAN+rVV10, roughly, in the small cell", "above_the_lowest_eV": 0.27, "net_spin_μB": 1, "structure": "One Se lies 1.05 Å inwards and 0.73 Å sideways from a site of Se, with 1 Se at 2.39 Å and 2 Hf at 2.75 and 2.91 Å. One H lies 1.03 Å beyond the sheet's outer plane of atoms, leaning from its nearest atom, with 1 Se at 1.47 Å. A site of Hf is empty, and around it Se–Se is 3.56, 3.68, 3.71, 3.78, 3.82, 3.91, 3.93 and 3.98 Å, against 3.75 and 3.79 Å in the perfect sheet. The two sites are 2.67 Å apart. The sheet bends by 0.2 Å across the cell."}, {"method": "r²SCAN+rVV10, roughly, in the small cell", "above_the_lowest_eV": 0.39, "net_spin_μB": 1, "structure": "One Se lies 0.50 Å along the normal and 1.31 Å sideways from a site of Hf, with 1 Se at 2.36 Å and 3 Hf at 2.71, 3.32 and 3.52 Å. From it, that site's other neighbours are 4 Se at 3.10, 3.38, 3.48 and 3.84 Å. One H lies 1.02 Å beyond the sheet's outer plane of atoms, leaning from its nearest atom, with 1 Se at 1.47 Å. A site of Se is empty, and around it Hf–Hf is 4.09 Å, against 3.75 Å in the perfect sheet. The two sites are 2.67 Å apart."}], "run_times": ["r²SCAN+rVV10 single point in our DFT code (36 atoms): 17 s on 4 vCPUs (AMD EPYC).", "r²SCAN+rVV10 rough relaxations of the search, up to eight in turn, in our DFT code, 21 runs (36 atoms): 62 to 1,602 s each on 4 vCPUs (AMD EPYC 9755).", "relaxations with a learned potential, and not DFT (36 atoms): 9 s on one shared H100.", "r²SCAN+rVV10 single point in our DFT code, 6 runs (108 atoms): 94 to 418 s each on 16 vCPUs (AMD EPYC, AMD EPYC 9755).", "r²SCAN+rVV10 relaxation in our DFT code, 16 runs (108 atoms): 273 to 1,196 s each on 16 vCPUs (AMD EPYC 9755, Intel Xeon 6975P-C).", "HSE06 single point in our DFT code (108 atoms): 19 s on one H100.", "HSE06 relaxation in our DFT code, 14 runs (108 atoms): 17 to 65 s each on one H100.", "HSE06 search for a lower electronic state in our DFT code, 7 runs (108 atoms): 63 to 90 s each on one H100.", "r²SCAN+rVV10 search for a lower electronic state in our DFT code, in which at least one calculation stopped for want of memory, 2 runs (108 atoms): 652 to 655 s each on 16 vCPUs (AMD EPYC 9755).", "r²SCAN+rVV10 search for a lower electronic state in our DFT code, 2 runs (108 atoms): 20 to 21 s each on one H100.", "screened hybrid single point in our DFT code (108 atoms): 45 s on one H200.", "screened hybrid single point with a search for a lower electronic state in our DFT code, 4 runs (108 atoms): 88 to 215 s each on one H100.", "rev-vdW-DF2 single point in our DFT code (108 atoms): 130 s on 16 vCPUs (AMD EPYC).", "rev-vdW-DF2 relaxation with a search for a lower electronic state in our DFT code, 4 runs (108 atoms): 254 to 985 s each on 16 vCPUs (AMD EPYC 9755).", "r²SCAN+rVV10 spin–orbit single point in our DFT code (108 atoms): 25 s on one H200.", "r²SCAN+rVV10 spin–orbit single point with a search for a lower electronic state in our DFT code, 4 runs (108 atoms): 32 to 108 s each on one H100.", "r²SCAN+rVV10 search for a lower electronic state in our DFT code, 5 runs (108 atoms): 713 to 1,023 s each on 16 vCPUs (AMD EPYC 9755)."]}